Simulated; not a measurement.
{"formula": "La4As3", "space_group": "I-43d", "property": "surface energy and work function", "of": {"face": "(1 0 0)", "terminations": ["As, with 2 La at 0.53 Å beneath it as cut", "2 La, with 2 As at 0.62 Å beneath it as cut"]}, "method": {"name": "r²SCAN+rVV10 on a slab", "program": "dft", "known_error": "In our r²SCAN tests, work functions were 0.2 eV too low on average and up to 0.7 (37 faces of 16 crystals), and five elements' mean surface energies within 21% of measurement; compounds' are untested."}, "notes": ["The surface stress is rough: in our test on one face of a metal, it went from 0.8 to 1.9 N/m with the mesh and the thickness.", "The cut breaks 19.0 La–As (3.03 to 3.34 Å) and 9.5 La–La (3.57 to 3.98 Å) bonds per nm², for the two new faces together.", "The slab's two sides differ, so its energy and stress are their means, and any pair of numbers is in the order of the terminations.", "The slab is bare and stoichiometric. A learned potential (PET-OMat) chose its cut and starting positions, from which r²SCAN+rVV10 relaxed it, with its middle held. A reconstruction may have been missed, and no other thickness was tried."], "structure": {"cell": {"a": 9.18}, "sites": [["La", "16c", 0.0678, 0.0678, 0.0678], ["As", "12a", 0.375, 0, 0.25]], "relaxed_in": "r²SCAN+rVV10", "starting_structure": "a calculated one from the Materials Project", "slab": {"atoms": 42, "thickness_A": 13.8, "surface_cell": {"a": 9.18, "b": 9.18, "gamma": 90.0}}}, "values": {"mean_surface_energy_J_per_m2": 1.13, "work_function_eV": [2.94, 2.7], "mean_tensile_surface_stress_averaged_over_directions_N_per_m": 0.3, "outer_atoms_move_out_from_slab_middle_A": [{"As": -0.3}, {"La": -0.22}]}, "ground_state": {"method": "r²SCAN+rVV10", "program": "dft", "energy_above_hull_meV_per_atom": 21, "magnetic_order": "none"}, "notes_on_the_results": {"notes": ["Another cut of this face gives 1.13 J/m², as the mean of its two sides.", "Another cut of this face gives 1.22 J/m²."]}, "run_times": {"this_property": ["The learned potential PET-OMat, first guess at the structure, which DFT may not use (14 atoms): 10 s on 4 vCPUs (AMD EPYC).", "The learned potential PET-OMat, screening and relaxations of candidate slabs, 3 runs (at most 112 atoms): from 55 s (1 face) to 2.7 min (8 faces) on 16 vCPUs (AMD EPYC), summing to 4.8 min.", "r²SCAN+rVV10 relaxation in a fixed cell, 7 runs (cell with vacuum): from 76 s (28 atoms, 25 k-points, 5 steps) to 14 min (84 atoms, 10 k-points, 6 steps) on 16 vCPUs (AMD EPYC), summing to 35 min.", "r²SCAN+rVV10 single point, 13 runs: from 35 s (14 atoms, 490 k-points) to 10 min (84 atoms, 21 k-points, cell with vacuum) on 16 vCPUs (AMD EPYC), summing to 41 min.", "Together these used 21 vCPU-hours.", "These runs were for 7 cuts of its faces together."]}}